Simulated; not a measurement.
{"formula": "WO(P2O7)", "space_group": "C2/m", "property": "infrared spectrum", "method": {"name": "r²SCAN+rVV10, from the harmonic vibrations at Γ and the Born charges, with the response to a field in r²SCAN", "program": "dft", "known_error": "In our tests of r²SCAN on 200 measured infrared and Raman lines of 41 crystals, half of the frequencies were within 1.6% and nine in ten within 7%, soft ones worst, but no intensity was compared with a measurement."}, "notes": ["By symmetry, the optical modes are 20Ag + 13Bg, seen in Raman spectra alone; and 12Au + 18Bu, seen in infrared spectra alone.", "The lines are at their harmonic, transverse frequencies. Stability away from Γ wasn't calculated. Intensities are areas, averaged over directions and for a mole of the formula as it's written. A relative one has the largest as 100, and is null where symmetry forbids the line. Brackets give the direction of the field that is absorbed. Only the main shares of the kinetic energy are given. A line with no motion named may still stretch bonds.", "The values leave out spin–orbit coupling.", "The remaining notes are on the crystal's structure and ground state.", "The gap in r²SCAN+rVV10 is typically 20 to 30% too narrow, by our tests."], "caution": "Some of these results are doubtful; see the notes after them.", "structure": {"cell": {"a": 15.392, "b": 5.148, "c": 6.901, "beta": 102.55}, "sites": [["W", "4i", 0.0996, 0, 0.2943], ["P", "4i", 0.3365, 0, 0.9531], ["P", "4i", 0.3406, 0, 0.3866], ["O", "4i", 0.0126, 0, 0.7554], ["O", "4i", 0.2424, 0, 0.3611], ["O", "4i", 0.24, 0, 0.8814], ["O", "4i", 0.3733, 0, 0.1872], ["O", "8j", 0.112, 0.2648, 0.1089], ["O", "8j", 0.1142, 0.2621, 0.5012]], "relaxed_in": "r²SCAN+rVV10", "starting_structure": "a calculated one from the Materials Project"}, "values": {"infrared_active_lines": 30, "strongest_line_cm-1": 948, "its_intensity_km_per_mol": 3190, "total_intensity_km_per_mol": 13833, "highest_polar_longitudinal_frequency_cm-1": 1373, "lines": [{"frequency_cm-1": 69, "symmetry": "Bg", "relative_intensity": null, "raman_active": true, "kinetic_energy": "W 57%, O 32%"}, {"frequency_cm-1": 72, "symmetry": "Ag", "relative_intensity": null, "raman_active": true, "kinetic_energy": "O 68%, P 18%", "motion": "turns P₂O₇ groups"}, {"frequency_cm-1": 79, "symmetry": "Ag", "relative_intensity": null, "raman_active": true, "kinetic_energy": "W 57%, O 29%"}, {"frequency_cm-1": 98, "symmetry": "Au (∥ b)", "relative_intensity": 0, "raman_active": false, "kinetic_energy": "O 88%", "motion": "turns P₂O₇ groups"}, {"frequency_cm-1": 99, "symmetry": "Bg", "relative_intensity": null, "raman_active": true, "kinetic_energy": "O 89%", "motion": "turns P₂O₇ groups"}, {"frequency_cm-1": 121, "symmetry": "Bg", "relative_intensity": null, "raman_active": true, "kinetic_energy": "O 87%", "motion": "turns P₂O₇ groups"}, {"frequency_cm-1": 141, "symmetry": "Ag", "relative_intensity": null, "raman_active": true, "kinetic_energy": "W 65%, O 32%"}, {"frequency_cm-1": 147, "symmetry": "Bu (⊥ b)", "relative_intensity": 1, "raman_active": false, "kinetic_energy": "O 86%", "motion": "bends P₂O₇ groups"}, {"frequency_cm-1": 149, "symmetry": "Au (∥ b)", "relative_intensity": 2, "raman_active": false, "kinetic_energy": "O 94%"}, {"frequency_cm-1": 173, "symmetry": "Bu (⊥ b)", "relative_intensity": 0, "raman_active": false, "kinetic_energy": "O 64%, P 26%"}, {"frequency_cm-1": 177, "symmetry": "Ag", "relative_intensity": null, "raman_active": true, "kinetic_energy": "O 81%", "motion": "bends P₂O₇ groups"}, {"frequency_cm-1": 199, "symmetry": "Bg", "relative_intensity": null, "raman_active": true, "kinetic_energy": "O 92%", "motion": "bends P₂O₇ groups"}, {"frequency_cm-1": 202, "symmetry": "Au (∥ b)", "relative_intensity": 0, "raman_active": false, "kinetic_energy": "O 95%"}, {"frequency_cm-1": 231, "symmetry": "Bg", "relative_intensity": null, "raman_active": true, "kinetic_energy": "O 88%", "motion": "bends P₂O₇ groups"}, {"frequency_cm-1": 239, "symmetry": "Bu (⊥ b)", "relative_intensity": 4, "raman_active": false, "kinetic_energy": "O 72%, W 20%"}, {"frequency_cm-1": 240, "symmetry": "Au (∥ b)", "relative_intensity": 17, "raman_active": false, "kinetic_energy": "O 74%, W 23%"}, {"frequency_cm-1": 243, "symmetry": "Ag", "relative_intensity": null, "raman_active": true, "kinetic_energy": "O 70%, P 17%"}, {"frequency_cm-1": 244, "symmetry": "Bu (⊥ b)", "relative_intensity": 5, "raman_active": false, "kinetic_energy": "O 65%, W 27%"}, {"frequency_cm-1": 250, "symmetry": "Ag", "relative_intensity": null, "raman_active": true, "kinetic_energy": "O 73%, P 22%", "motion": "shifts P₂O₇ groups"}, {"frequency_cm-1": 269, "symmetry": "Au (∥ b)", "relative_intensity": 7, "raman_active": false, "kinetic_energy": "O 93%", "motion": "bends P₂O₇ groups"}, {"frequency_cm-1": 272, "symmetry": "Bg", "relative_intensity": null, "raman_active": true, "kinetic_energy": "O 84%"}, {"frequency_cm-1": 291, "symmetry": "Bu (⊥ b)", "relative_intensity": 8, "raman_active": false, "kinetic_energy": "O 81%"}, {"frequency_cm-1": 293, "symmetry": "Bg", "relative_intensity": null, "raman_active": true, "kinetic_energy": "O 87%"}, {"frequency_cm-1": 293, "symmetry": "Au (∥ b)", "relative_intensity": 9, "raman_active": false, "kinetic_energy": "O 91%"}, {"frequency_cm-1": 323, "symmetry": "Ag", "relative_intensity": null, "raman_active": true, "kinetic_energy": "O 76%, P 16%"}, {"frequency_cm-1": 355, "symmetry": "Bu (⊥ b)", "relative_intensity": 7, "raman_active": false, "kinetic_energy": "O 83%", "motion": "bends P₂O₇ groups"}, {"frequency_cm-1": 363, "symmetry": "Ag", "relative_intensity": null, "raman_active": true, "kinetic_energy": "O 87%", "motion": "bends P₂O₇ groups"}, {"frequency_cm-1": 374, "symmetry": "Au (∥ b)", "relative_intensity": 1, "raman_active": false, "kinetic_energy": "O 98%", "motion": "bends P₂O₇ groups"}, {"frequency_cm-1": 387, "symmetry": "Bg", "relative_intensity": null, "raman_active": true, "kinetic_energy": "O 99%", "motion": "bends P₂O₇ groups"}, {"frequency_cm-1": 401, "symmetry": "Au (∥ b)", "relative_intensity": 5, "raman_active": false, "kinetic_energy": "O 92%", "motion": "bends P₂O₇ groups"}, {"frequency_cm-1": 437, "symmetry": "Ag", "relative_intensity": null, "raman_active": true, "kinetic_energy": "O 91%", "motion": "bends P₂O₇ groups"}, {"frequency_cm-1": 445, "symmetry": "Bg", "relative_intensity": null, "raman_active": true, "kinetic_energy": "O 98%", "motion": "bends P₂O₇ groups"}, {"frequency_cm-1": 445, "symmetry": "Bu (⊥ b)", "relative_intensity": 2, "raman_active": false, "kinetic_energy": "O 90%", "motion": "bends P₂O₇ groups"}, {"frequency_cm-1": 452, "symmetry": "Bu (⊥ b)", "relative_intensity": 26, "raman_active": false, "kinetic_energy": "O 50%, P 49%", "motion": "bends P₂O₇ groups"}, {"frequency_cm-1": 465, "symmetry": "Ag", "relative_intensity": null, "raman_active": true, "kinetic_energy": "O 52%, P 45%", "motion": "bends P₂O₇ groups"}, {"frequency_cm-1": 473, "symmetry": "Ag", "relative_intensity": null, "raman_active": true, "kinetic_energy": "O 97%", "motion": "bends P₂O₇ groups"}, {"frequency_cm-1": 477, "symmetry": "Bu (⊥ b)", "relative_intensity": 0, "raman_active": false, "kinetic_energy": "O 96%", "motion": "bends P₂O₇ groups"}, {"frequency_cm-1": 537, "symmetry": "Bu (⊥ b)", "relative_intensity": 2, "raman_active": false, "kinetic_energy": "O 67%, P 29%", "motion": "bends P₂O₇ groups"}, {"frequency_cm-1": 551, "symmetry": "Ag", "relative_intensity": null, "raman_active": true, "kinetic_energy": "O 66%, P 30%", "motion": "bends P₂O₇ groups"}, {"frequency_cm-1": 570, "symmetry": "Bg", "relative_intensity": null, "raman_active": true, "kinetic_energy": "P 55%, O 45%", "motion": "bends P₂O₇ groups"}, {"frequency_cm-1": 571, "symmetry": "Au (∥ b)", "relative_intensity": 0, "raman_active": false, "kinetic_energy": "P 55%, O 45%", "motion": "bends P₂O₇ groups"}, {"frequency_cm-1": 596, "symmetry": "Bu (⊥ b)", "relative_intensity": 5, "raman_active": false, "kinetic_energy": "O 62%, P 38%", "motion": "bends P₂O₇ groups"}, {"frequency_cm-1": 606, "symmetry": "Ag", "relative_intensity": null, "raman_active": true, "kinetic_energy": "O 68%, P 32%", "motion": "bends P₂O₇ groups"}, {"frequency_cm-1": 607, "symmetry": "Au (∥ b)", "relative_intensity": 0, "raman_active": false, "kinetic_energy": "O 52%, P 41%", "motion": "bends P₂O₇ groups"}, {"frequency_cm-1": 611, "symmetry": "Bg", "relative_intensity": null, "raman_active": true, "kinetic_energy": "O 52%, P 41%", "motion": "bends P₂O₇ groups"}, {"frequency_cm-1": 744, "symmetry": "Ag", "relative_intensity": null, "raman_active": true, "kinetic_energy": "P 68%, O 32%", "motion": "stretches P–O symmetrically"}, {"frequency_cm-1": 745, "symmetry": "Bu (⊥ b)", "relative_intensity": 2, "raman_active": false, "kinetic_energy": "P 67%, O 32%", "motion": "stretches P–O symmetrically"}, {"frequency_cm-1": 883, "symmetry": "Au (∥ b)", "relative_intensity": 91, "raman_active": false, "kinetic_energy": "O 76%, P 24%", "motion": "stretches P–O antisymmetrically"}, {"frequency_cm-1": 883, "symmetry": "Bg", "relative_intensity": null, "raman_active": true, "kinetic_energy": "O 76%, P 24%", "motion": "stretches P–O antisymmetrically"}, {"frequency_cm-1": 948, "symmetry": "Bu (⊥ b)", "relative_intensity": 100, "raman_active": false, "kinetic_energy": "O 83%, P 16%", "motion": "stretches P–O"}, {"frequency_cm-1": 948, "symmetry": "Ag", "relative_intensity": null, "raman_active": true, "kinetic_energy": "O 84%, P 16%", "motion": "stretches P–O"}, {"frequency_cm-1": 967, "symmetry": "Bg", "relative_intensity": null, "raman_active": true, "kinetic_energy": "O 69%, P 31%", "motion": "stretches P–O antisymmetrically"}, {"frequency_cm-1": 969, "symmetry": "Au (∥ b)", "relative_intensity": 67, "raman_active": false, "kinetic_energy": "O 68%, P 32%", "motion": "stretches P–O antisymmetrically"}, {"frequency_cm-1": 1023, "symmetry": "Bu (⊥ b)", "relative_intensity": 23, "raman_active": false, "kinetic_energy": "O 91%", "motion": "stretches W–O"}, {"frequency_cm-1": 1030, "symmetry": "Ag", "relative_intensity": null, "raman_active": true, "kinetic_energy": "O 91%", "motion": "stretches W–O"}, {"frequency_cm-1": 1132, "symmetry": "Bu (⊥ b)", "relative_intensity": 4, "raman_active": false, "kinetic_energy": "O 92%", "motion": "stretches P–O"}, {"frequency_cm-1": 1138, "symmetry": "Ag", "relative_intensity": null, "raman_active": true, "kinetic_energy": "O 95%", "motion": "stretches P–O"}, {"frequency_cm-1": 1149, "symmetry": "Bu (⊥ b)", "relative_intensity": 0, "raman_active": false, "kinetic_energy": "O 89%", "motion": "stretches P–O"}, {"frequency_cm-1": 1152, "symmetry": "Ag", "relative_intensity": null, "raman_active": true, "kinetic_energy": "O 81%, P 19%", "motion": "stretches P–O"}, {"frequency_cm-1": 1205, "symmetry": "Ag", "relative_intensity": null, "raman_active": true, "kinetic_energy": "O 70%, P 29%", "motion": "stretches P–O"}, {"frequency_cm-1": 1248, "symmetry": "Bu (⊥ b)", "relative_intensity": 12, "raman_active": false, "kinetic_energy": "O 66%, P 34%", "motion": "stretches P–O antisymmetrically"}, {"frequency_cm-1": 1308, "symmetry": "Bu (⊥ b)", "relative_intensity": 32, "raman_active": false, "kinetic_energy": "O 61%, P 39%", "motion": "stretches P–O antisymmetrically"}, {"frequency_cm-1": 1309, "symmetry": "Ag", "relative_intensity": null, "raman_active": true, "kinetic_energy": "O 57%, P 43%", "motion": "stretches P–O antisymmetrically"}]}, "ground_state": {"method": "r²SCAN+rVV10", "program": "dft", "energy_above_hull_meV_per_atom": 0, "magnetic_order": "none"}, "notes_on_the_results": {"notes": ["The second strongest line, at 883 cm⁻¹, is 91% as strong as the strongest, so a small error could make them change places.", "The Born charges, as means over directions and each element's atoms, are 6.34 for W, 4.67 for P and −1.96 for O."]}, "run_times": {"this_property": ["r²SCAN+rVV10 finite-difference Γ-point phonons with their ground state (22 atoms, 72 k-points): 3.6 min on 16 vCPUs (AMD EPYC).", "r²SCAN DFPT permittivity and Born charges with their ground state (22 atoms, 72 k-points, further k-points of its own for the field's response): 36 s on 16 vCPUs (AMD EPYC).", "Together these used 67 vCPU-minutes."]}}